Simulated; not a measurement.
{"formula": "Sc2RhPuO8", "space_group": "Cmmm", "property": "refractive index and optical absorption", "method": {"name": "r²SCAN by independent particles, moved to HSE06's gap, without excitons, local fields, phonons or spin–orbit coupling", "program": "dft", "known_error": "We have no test on magnets, and in our tests on 54 other crystals with direct gaps over 1.2 eV, it missed the refractive index measured below the gap by 3% on average."}, "notes": ["Spin–orbit coupling, which is left out, splits a partly filled f shell, and may change the gap and this spectrum markedly.", "The onsets share the error of HSE06's gap. We have no test on such magnets, and in our tests on four magnetic dioxides of actinides HSE06 missed the measured gap by 0.3 eV on average.", "The remaining notes are on the crystal's structure and ground state.", "A partly filled 5f shell has several states in r²SCAN, and a calculation can end in one that is up to 0.1 eV per atom above the lowest, with another gap and another ranking of the magnetic orders.", "r²SCAN puts the filled 5f levels of plutonium too high and the empty ones too low, so the real gap may be much wider than r²SCAN's, as it was by 1.5 to 2 eV in our tests of three dioxides.", "r²SCAN can choose the wrong magnetic order, or give one to a crystal that really has none."], "caution": "Some of these results are doubtful; see the notes after them.", "values": {"refractive_index_at_long_wavelengths": 2.59, "electronic_permittivity": 6.76, "refractive_index_at_589_nm": 3.02, "refractive_index_at_589_nm_by_polarisation": {"along a": 3.16, "along b": 2.43, "along c": 3.49}, "birefringence_at_long_wavelengths": 0.561, "birefringence_at_589_nm": 1.107, "abbe_number": null, "onset_of_direct_absorption_at_1_per_μm_eV": 1.94, "onset_above_band_gap_eV": 0.43, "onset_of_direct_absorption_at_10_per_μm_eV": 2.41, "direct_absorption_at_589_nm_per_μm": 5.3, "efficiency_of_an_ideal_solar_cell_0.5_μm_thick_by_direct_absorption_percent": 20.6}, "structure": {"cell": {"a": 6.666, "b": 6.865, "c": 6.385}, "sites": [["Sc", "4k", 0, 0, 0.2388], ["Rh", "2b", 0.5, 0, 0], ["Pu", "2c", 0.5, 0, 0.5], ["O", "4g", 0.2079, 0, 0], ["O", "4h", 0.1957, 0, 0.5], ["O", "8n", 0, 0.31, 0.2413]], "relaxed_in": "r²SCAN", "starting_structure": "a calculated one from the Alexandria database"}, "ground_state": {"method": "r²SCAN", "program": "dft", "energy_above_hull_meV_per_atom": 94, "magnetic_order": "antiferromagnetic"}, "notes_on_the_results": {"notes": ["Every transition is moved up by 1.38 eV, which makes the least direct gap 1.69 eV, as in HSE06. The band gap in HSE06 is 1.51 eV, and without phonons nothing is absorbed between the two.", "The transition across r²SCAN's least direct gap is forbidden or nearly so: its Kane energy 2|p|²/m is under 0.01 eV. No transition at that point up to 3.0 eV higher has a mean Kane energy of 1 eV.", "Some polarisation reaches 1 per μm at 1.74 eV, and at 2.01 eV all of them do, a spread of 0.27 eV. By axis, it is first reached at 1.94 eV along a, 1.75 eV along b and 1.82 eV along c. In between, the strongest absorption falls back to 1.0 per μm, at 1.82 eV.", "Up to 9 eV, the mean ε₂, smoothed by 0.1 eV, has peaks of 11 at 3.1 eV, 3.8 at 4.9 eV, 7.1 at 6.3 eV and 5.9 at 8.6 eV.", "Light of 589 nm lies above the direct gap, so the index there is the real part of a complex one, which we haven't tested and which can change fast with the wavelength. The mean index rises by 0.2040 from 656 to 486 nm, for an Abbe number of 9.9, which doesn't count, since the crystal absorbs at or near those wavelengths.", "The mean indices, the absorption, its onsets and the efficiency are from n and k averaged over the three principal polarisations, whose permittivities are the eigenvalues of the complex tensor. The electronic permittivity is the mean of those eigenvalues in the static limit, and so needn't be the mean index squared. At 589 nm the three polarisations have indices of 2.42, 3.17 and 3.49, and coefficients 4πk/λ of 7.3, 4.9 and 3.8 per μm. Where the polarisations differ much, a real film or powder can be far from their mean, depending on its grains' size and orientation.", "Sunlight (AM1.5G) offers 28.5 mA/cm² above the band gap of 1.51 eV, of which a film 500 nm thick on a mirror, with no reflection at its front, absorbs 18.5 by direct transitions. With only the radiative loss of a perfect absorber with that gap, a film's efficiency would be 20.6%. That is as uncertain as the absorption near the edge.", "The shift exceeds the gap that it corrects, so the strength of the absorption near the edge is uncertain. Where that absorption is strong, the index is uncertain too, even at long wavelengths. In a magnet one shift for all transitions is crude, and those within an ion's own shell, which colour many such crystals, are missing. Its magnetic order, with its orbitals, has less symmetry than the given structure, and so adds to any difference between polarisations. Domains, or warmth, would average that part out. With Pu, spin–orbit coupling could lower the edge by anything from almost nothing to about 1.2 eV, and no value from this spectrum is corrected for that. If p, d or f levels of Pu form a band edge, spin–orbit coupling mixes them, which can brighten a weak or forbidden transition, though not one that parity forbids, and can shrink the spread between polarisations. r²SCAN misplaces the f levels of Pu, so the transitions from or to them are unreliable.", "The order of its spins splits polarisations that the given structure makes alike, so the spread of the onsets is unsure, and the birefringence may owe something to that order.", "HSE06 can hold up moments and open a false gap in a compound of a 4d or 5d metal that is really a metal, as many ruthenates and molybdates are.", "The remaining notes are on the crystal's structure and ground state.", "The ground state's moments on plutonium are the spins alone, without the orbital moments that spin–orbit coupling brings. The real moments on plutonium, and their order, may be quite different, or they may vanish.", "In its magnetic order, a distortion shifts atoms by up to 0.01 Å, which is averaged out in the structure that is given.", "The ground state leaves out spin–orbit coupling, which is strong on Rh, and can change or remove the moments, and with them the order and any gap.", "The electrons can settle in several states here, whose bands differ. The runs for r²SCAN's bands were checked against the state that gives the energy, by their energy and their gap on its k-mesh.", "A further r²SCAN start on the same structure and k-points, with the DFT code's light search for a lower state, ended at the same energy. That search tries few states, and is no full test of this one's stability, so there may be a lower one, with other bands.", "The r²SCAN runs with spin–orbit coupling give no gap here, since they weren't set up from these bands."]}, "run_times": {"this_property": ["HSE06 single point with band energies, 2 runs (24 atoms, 30 k-points, bands at 7 k-points, spin-polarised): 38 to 41 min each on 16 vCPUs (Intel Xeon).", "PBEsol+U single point, 7 runs (24 atoms, 12 k-points, spin-polarised): 14 s to 9.9 min each on 4 vCPUs (Intel Xeon), summing to 12 min.", "PBEsol+U search for the lowest filling of the orbitals (24 atoms, 12 k-points, spin-polarised, light settings): 2.8 min on 4 vCPUs (Intel Xeon).", "r²SCAN single point with independent-particle optics, 2 runs (24 atoms, 320 k-points, spin-polarised): 8.3 min (1 k-point for the optics, 82 empty bands) and 41 min (120 empty bands, k·p interpolation between the k-points) on 32 vCPUs (Intel Xeon).", "Together these used 49 vCPU-hours.", "Of these, the runs added for an absorption spectrum (methods run: r²SCAN) used 27 vCPU-hours.", "A calculation may also rest on runs that weren't added for it."]}}